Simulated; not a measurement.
{"formula": "Sr2NF", "space_group": "R3m", "property": "refractive index and optical absorption", "method": {"name": "r²SCAN by independent particles, moved to HSE06's gap, without excitons, local fields, phonons or spin–orbit coupling", "program": "dft", "known_error": "In our tests on 54 crystals with direct gaps over 1.2 eV, it missed the refractive index measured below the gap by 3% on average, while Abbe numbers were about a quarter too high, and absorption near the edge was often only half the measured."}, "notes": ["The onsets share the error of HSE06's gap. In our tests on 150 semiconductors to which it gave 1 to 4 eV, HSE06 missed the measured gap by 0.3 eV on average, and was up to about 1 eV too narrow in ionic ones.", "The remaining notes are on the crystal's structure and ground state.", "The gap in r²SCAN is typically 20 to 30% too narrow, by our tests."], "values": {"refractive_index_at_long_wavelengths": 2.08, "electronic_permittivity": 4.34, "refractive_index_at_589_nm": 2.23, "refractive_index_at_589_nm_by_polarisation": {"across c": 2.27, "along c": 2.16}, "birefringence_at_long_wavelengths": 0.059, "birefringence_at_589_nm": 0.108, "abbe_number": null, "onset_of_direct_absorption_at_1_per_μm_eV": 2.59, "onset_above_band_gap_eV": 0.14, "onset_of_direct_absorption_at_10_per_μm_eV": 3.25, "direct_absorption_at_589_nm_per_μm": 0, "efficiency_of_an_ideal_solar_cell_0.5_μm_thick_by_direct_absorption_percent": 9.9}, "structure": {"cell": {"a": 3.703, "c": 19.242}, "sites": [["Sr", "3a", 0, 0, 0], ["Sr", "3a", 0, 0, 0.1886], ["N", "3a", 0, 0, 0.5937], ["F", "3a", 0, 0, 0.422]], "relaxed_in": "r²SCAN", "starting_structure": "a calculated one from the Alexandria database"}, "ground_state": {"method": "r²SCAN", "program": "dft", "energy_above_hull_meV_per_atom": 60, "magnetic_order": "none"}, "notes_on_the_results": {"notes": ["Every transition is moved up by 0.63 eV, which makes the least direct gap 2.57 eV, as in HSE06. The band gap in HSE06 is 2.45 eV, and without phonons nothing is absorbed between the two.", "The transition across r²SCAN's least direct gap, at Γ, is allowed: its Kane energy 2|p|²/m is 2.37 eV, as a mean over polarisations (3.6 across c and 0.00 along c). That is summed over the 2 transitions within about 0.03 eV of the lowest.", "Some polarisation reaches 1 per μm at 2.58 eV, and at 3.22 eV all of them do, a spread of 0.64 eV. By axis, it is first reached at 2.58 eV across c and 3.22 eV along c.", "Up to 10 eV, the mean ε₂, smoothed by 0.1 eV, has peaks of 6.0 at 4.3 eV, 3.3 at 6.6 eV and 4.3 at 9.0 eV.", "The mean index rises by 0.2077 from 656 to 486 nm, for an Abbe number of 6.0, which doesn't count, since the crystal absorbs at or near those wavelengths.", "Sunlight (AM1.5G) offers 6.8 mA/cm² above the band gap of 2.45 eV, of which a film 500 nm thick on a mirror, with no reflection at its front, absorbs 5.0 by direct transitions. With only the radiative loss of a perfect absorber with that gap, a film's efficiency would be 9.9%.", "The remaining notes are on the crystal's structure and ground state.", "The crystal lies 60 meV per atom above another structure of this formula, one built by analogy in space group R-3m."]}, "run_times": {"this_property": ["HSE06 single point with band energies (4 atoms, 108 k-points, bands at 3 k-points): 6 s on 16 vCPUs (AMD EPYC).", "r²SCAN single point with independent-particle optics (4 atoms, 256 k-points, 42 bands, k·p interpolation between the k-points): 23 s on 4 vCPUs (Intel Xeon).", "r²SCAN single point with independent-particle optics (4 atoms, 256 k-points, 1 k-point for the optics, 18 empty bands): 8 s on 4 vCPUs (Intel Xeon).", "Together these used 3.7 vCPU-minutes."]}}